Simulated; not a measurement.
{"formula": "GdBiO2I2", "space_group": "P4mm", "property": "effective masses", "method": {"name": "r²SCAN+rVV10 without spin–orbit coupling or phonons, as the bare bands' conductivity masses, averaged over each edge's carriers at 300 K", "program": "The DFT code and BoltzTraP2 26.3.1", "known_error": "We have no test on magnets, whose masses depend strongly on the functional."}, "notes": ["A carrier's mass is the harmonic mean over directions.", "The distance to the next band is the least at one k-point, among the states within 0.1 eV of the edge.", "Spin–orbit coupling on its heavy atoms can change the masses markedly.", "The moments are held in their order, which a real crystal may have lost at 300 K. Another order, even of nearly the same energy, can halve or double a heavy mass.", "Values are capped at 50 mₑ. A heavier mass is only rough, and the interpolation's noise can make it far too light.", "The remaining notes are on the crystal's structure and ground state.", "Without spin–orbit coupling, a wide gap in r²SCAN+rVV10 of an oxide of Bi is typically within about 10% of the measured edge of absorption.", "With spin–orbit coupling a gap in r²SCAN+rVV10 is usually too narrow, so it needn't be nearer the real one than the gap without.", "r²SCAN+rVV10 can choose the wrong magnetic order, or give one to a crystal that really has none."], "caution": "Some of these results are doubtful; see the notes after them.", "values": {"electron_mass_mₑ": 0.27, "electron_masses_by_direction_mₑ": {"in the ab plane": 0.22, "along c": 0.59}, "electron_density_of_states_mass_mₑ": 0.29, "effective_density_of_conduction_states_at_300_K_per_cm3": 3.9e+18, "distance_to_the_next_conduction_band_of_its_spin_eV": 1.01, "hole_mass_mₑ": 0.72, "hole_masses_by_direction_mₑ": {"in the ab plane": 0.48, "along c": "over 50"}, "hole_density_of_states_mass_mₑ": 3.4, "effective_density_of_valence_states_at_300_K_per_cm3": 1.6e+20, "distance_to_the_next_valence_band_of_its_spin_eV": 0.0}, "structure": {"cell": {"a": 3.977, "c": 9.212}, "sites": [["Gd", "1a", 0, 0, 0], ["Bi", "1b", 0.5, 0.5, 0.2542], ["O", "2c", 0.5, 0, 0.1226], ["I", "1a", 0, 0, 0.4579], ["I", "1b", 0.5, 0.5, 0.8003]], "relaxed_in": "r²SCAN+rVV10", "starting_structure": "a calculated one from the Open Quantum Materials Database"}, "ground_state": {"method": "r²SCAN+rVV10", "program": "dft", "energy_above_hull_meV_per_atom": 12, "magnetic_order": "antiferromagnetic"}, "notes_on_the_results": {"notes": ["Holes: 0.48 mₑ in the ab plane and over 160 along c, with a harmonic mean of 0.72. Their density-of-states mass, with all bands and valleys, is 3.39 mₑ. Two bands of one spin meet at the edge, to within 5 meV.", "The magnetic cell is twice as large as the crystal's primitive cell. That folds the bands, so the next band can be the same one, brought from another wavevector.", "A check of the slopes at some points suggests that the interpolation makes the holes about 7% too light."]}, "run_times": {"this_property": ["r²SCAN+rVV10 single point with band energies, 6 runs (12 atoms, 128 k-points, spin-polarised): from 19 s (bands at 30 k-points) to 69 s (bands at 320 k-points) on 16 vCPUs (Intel Xeon), summing to 5.6 min.", "r²SCAN+rVV10 single point with band energies (12 atoms, 128 k-points, bands at 1 k-point, spin-polarised): 47 s on 4 vCPUs (Intel Xeon).", "BoltzTraP2, band interpolation and Boltzmann transport (12 atoms, 6 bands, 631 irreducible k-points): 11 s on 4 vCPUs (Intel Xeon).", "Together these used 94 vCPU-minutes."]}}